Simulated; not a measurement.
{"formula": "K3Ca2RuO6", "space_group": "C2/m", "property": "orbital make-up of the electronic states", "method": {"name": "r²SCAN, with Löwdin's projections of the states", "program": "our DFT code", "known_error": "In our tests on 61 crystals, our DFT code and VASP agreed within 0.05 eV on a centre and 1 point on a share nine times in ten, but another choice of orbitals often changes a share by 10 to 60% of itself, and typically moves a centre by 0.1 eV, or by 0.3 for an early metal's d and 0.7 for a metal's p."}, "notes": ["Our DFT code projects the states on free atoms' orbitals, made orthogonal by Löwdin's method, and our own script averages over energy, so counts and shares are approximate.", "A shell's centre is the mean energy of the middle 80% of its filled states, over all its element's atoms, and its marks are the means around their 10% and 90% points. Its count includes its share of the bonds, so a formally empty shell has one too.", "What a shell has below the lowest energy that is counted, as in the 2s bands of N, O and F, is left out, so its count can be short.", "Energies are from the valence-band top, and states are counted down to −12 eV, or −17 for K 3p. A shell may have gaps between its marks, so its centre is a mean and needn't be a level. Weight in a distant band can pull a mark far out, and the centre too.", "The shares of the highest filled and the lowest empty state are means over any states that are degenerate with them. Those within 0.3 eV can differ, since a flatter band nearby can outweigh that state.", "The rest of the states lies in shells that aren't named, such as most elements' outer s, or in no orbital, as between the atoms. Most metals' empty p shells aren't projected on, so their neighbours' counts and shares take in part of that weight.", "The empty d shell of Ca is projected on for the shares, and not for the counts.", "The d shell of Ca is wide enough to take in part of the neighbours' states, so its weight in the filled states can be too high.", "The remaining notes are on the crystal's structure and ground state.", "r²SCAN can choose the wrong magnetic order, or give one to a crystal that really has none."], "caution": "The crystal's structure or ground state is in some doubt; see the notes after the results.", "structure": {"cell": {"a": 5.783, "b": 10.006, "c": 6.364, "beta": 107.72}, "sites": [["K", "2a", 0, 0, 0], ["K", "4g", 0, 0.3317, 0], ["Ca", "4h", 0, 0.1666, 0.5], ["Ru", "2d", 0, 0.5, 0.5], ["O", "4i", 0.274, 0, 0.6848], ["O", "8j", 0.2059, 0.3558, 0.6843]], "relaxed_in": "r²SCAN", "starting_structure": "a calculated one from the Alexandria database"}, "values": {"filled_shells": {"K 3p": {"electrons_per_atom": 5.9, "centre_eV": -13.08, "lower_mark_eV": -13.6, "upper_mark_eV": -12.8}, "Ru 4d": {"electrons_per_atom": 5.6, "centre_eV": -3.77, "lower_mark_eV": -4.9, "upper_mark_eV": -0.1}, "O 2p": {"electrons_per_atom": 5.2, "centre_eV": -2.05, "lower_mark_eV": -4.2, "upper_mark_eV": -0.8}}, "shares_within_0.3_eV_of_the_valence_band_top_percent": {"O 2p": 56, "Ru 4d": 37, "Ca 3d": 2, "the rest": 5}, "shares_within_0.3_eV_of_the_conduction_band_bottom_percent": {"Ru 4d": 63, "O 2p": 31, "Ca 3d": 2, "the rest": 4}, "shares_of_the_highest_filled_state_percent": {"O 2p": 59, "Ru 4d": 36, "Ca 3d": 1, "the rest": 4}, "shares_of_the_lowest_empty_state_percent": {"Ru 4d": 64, "O 2p": 27, "Ca 3d": 2, "the rest": 7}}, "ground_state": {"method": "r²SCAN", "program": "our DFT code", "energy_above_hull_meV_per_atom": 0, "magnetic_order": "antiferromagnetic"}, "notes_on_the_results": {"notes": ["The highest energy at which K 3p holds most of the states is −12.71 eV, and the next band begins 7.75 eV above that.", "The remaining notes are on the crystal's structure and ground state.", "Without a U, the gap in r²SCAN of a compound with moments on an open d shell can be several times too narrow.", "The ground state leaves out spin–orbit coupling, which is strong on Ru, and can change or remove the moments, and with them the order and any gap."]}, "run_times": {"this_property": ["Our DFT code, r²SCAN single point with density of states, 2 runs (24 atoms, 80 k-points, 490-point k-mesh for the density of states, spin-polarised): 2.3 to 2.5 min each on 16 vCPUs (Intel Xeon).", "Of these, the runs added for the analysis of the shells (methods run: r²SCAN) used 40 vCPU-minutes.", "Of these, the runs added for the analysis of the band edges (methods run: r²SCAN) used 36 vCPU-minutes.", "A calculation may also rest on runs that weren't added for it."]}}